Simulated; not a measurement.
{"formula": "ZrNi3", "space_group": "P6_3/mmc", "property": "relaxed structure and formation energy", "method": {"name": "r²SCAN", "program": "dft", "known_error": "On alloys and other crystals with few anions or none in our tests, it missed measured formation enthalpies by 0.05 eV per atom and volumes by 1.5% on average."}, "notes": ["A learned potential took the relaxation's first steps, and DFT finished it. No distortion of lower symmetry was looked for, except any that an order of spins or orbitals brings, so the crystal may be unstable against one.", "The hull is built from a list of measured and predicted phases of these elements, in the same method. Most of those were relaxed by a learned potential and then loosely by DFT, which in a few left the potential's cell as it was.", "In our tests the cohesive energies of 22 transition metals missed by 0.4 eV per atom on average, and a compound carries its elements' errors in proportion.", "The states at the Fermi level are averaged over about 0.1 eV.", "The formation energy is relative to ω-Zr (lower in r²SCAN than its usual form) and ferromagnetic fcc Ni.", "The relaxed crystal is itself among the listed phases, one from the Materials Project."], "structure": {"cell": {"a": 5.269, "c": 4.267}, "sites": [["Zr", "2c", "1/3", "2/3", 0.25], ["Ni", "6h", 0.8448, 0.6896, 0.25]], "relaxed_in": "r²SCAN", "before_relaxation": {"source": "a measured one from the Crystallography Open Database", "space_group": "P6_3/mmc", "cell": {"a": 5.327, "c": 4.321}, "sites": [["Zr", "2c", "1/3", "2/3", 0.25], ["Ni", "6h", 0.84, 0.68, 0.25]]}}, "values": {"formation_energy_eV_per_atom": -0.441, "energy_above_hull_meV_per_atom": 0, "cohesive_energy_eV_per_atom": 5.35, "band_gap_eV": 0.0, "states_at_fermi_level_per_eV_per_atom": 0.33, "unenhanced_sommerfeld_coefficient_mJ_per_K2_per_mol_of_atoms": 0.77, "density_g_per_cm3": 8.65, "volume_Å3_per_atom": 12.82, "magnetic_order": "none", "dimensions_of_bonding": 3, "is_polar": false, "nearest_neighbours_Å": {"Ni–Ni": 2.45, "Zr–Ni": 2.64}, "neighbours": {"Zr": "12 Ni (6 at 2.64 and 6 at 2.68 Å) [anticuboctahedron]", "Ni": "8 Ni (2 at 2.45, 4 at 2.56 and 2 at 2.82 Å) and 4 Zr (2 at 2.64 and 2 at 2.68 Å) [anticuboctahedron]"}, "shortest_distances_of_other_pairs_Å": {"Zr–Zr": 3.72}, "lowest_mixture_of_other_formulas": [{"formula": "Zr2Ni7", "space_group": "C2/m", "share_of_atoms": 0.75, "formation_energy_eV_per_atom": -0.402, "structure_is_from": "the Materials Project"}, {"formula": "ZrNi2", "space_group": "Cmcm", "share_of_atoms": 0.25, "formation_energy_eV_per_atom": -0.429, "structure_is_from": "Alexandria"}], "energy_above_that_mixture_meV_per_atom": -32}, "measured": ["Measured at an unlisted temperature: a = 5.327 Å and c = 4.321 Å (Comptes Rendus Hebdomadaires des Seances de l'Academie des Sciences, Serie B 280, 43, 1975; COD 1523228). The relaxed volume is 3.4% smaller. In the measured cell, the relaxed fractional coordinates put every atom within 0.05 Å of its measured place.", "Measured: density 8.3 g/cm³.", "Measured: volume 13.27 Å³/atom (diffraction).", "Measured: volume 13.13 Å³/atom (diffraction)."], "notes_on_the_results": {"notes": ["Another structure of this formula, one built by analogy with a form of HfNi₃, in space group R-3m, lies 1 meV per atom below the crystal, which counts as a tie, and has nearly the same volume.", "No lower state came from starting with parallel spins."]}, "run_times": {"relaxation_and_ground_state": ["r²SCAN single point, 5 runs (8 atoms): from 7 s (392 k-points, light settings) to 66 s (392 k-points, spin-polarised, light settings) on 4 vCPUs (Intel Xeon), summing to 2.2 min.", "r²SCAN relaxation (8 atoms, 441 k-points, 5 steps): 18 s on 4 vCPUs (AMD EPYC 9R05).", "r²SCAN single point with band energies (8 atoms, 576 k-points, bands at 192 k-points): 17 s on 4 vCPUs (AMD EPYC 9R45).", "Together these used 11 vCPU-minutes."]}}